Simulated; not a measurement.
{"formula": "Nb2MoRh9", "space_group": "P4/mmm", "property": "electric field gradients and quadrupole couplings", "method": {"name": "r²SCAN", "program": "dft", "known_error": "In our tests on 74 crystals, 83 quadrupole couplings of various elements lay typically 10% from the measured ones, and within 25% four times in five, though small ones can be far off."}, "notes": ["The gradients are for atoms at rest. Vzz is the tensor's principal value of largest size. A coupling is the size of eQVzz/h, for the isotope's tabulated quadrupole moment Q (Stone, IAEA, INDC(NDS)-0833, 2021). A site's number counts its element's sites in the structure's order."], "caution": "Some of these results are doubtful; see the notes after them.", "values": {"sites": {"Nb": {"Vzz_1e21_V_per_m2": 0.05, "asymmetry": 0.0, "Vzz_axis": "along c", "isotope": "93Nb", "quadrupole_coupling_size_MHz": 0.412, "highest_NQR_line_MHz": 0.069}, "Mo": {"Vzz_1e21_V_per_m2": 0.28, "asymmetry": 0.0, "isotope": "95Mo", "quadrupole_coupling_size_MHz": 0.148, "highest_NQR_line_MHz": 0.044}, "Rh1": {"Vzz_1e21_V_per_m2": -2.41, "asymmetry": 0.0}, "Rh2": {"Vzz_1e21_V_per_m2": -3.36, "asymmetry": 0.15}, "Rh3": {"Vzz_1e21_V_per_m2": -3.29, "asymmetry": 0.0}, "Rh4": {"Vzz_1e21_V_per_m2": -2.53, "asymmetry": 0.09}}}, "structure": {"cell": {"a": 3.854, "c": 11.571}, "sites": [["Nb", "2g", 0, 0, 0.3342], ["Mo", "1a", 0, 0, 0], ["Rh", "1c", 0.5, 0.5, 0], ["Rh", "2e", 0, 0.5, 0.5], ["Rh", "2h", 0.5, 0.5, 0.3317], ["Rh", "4i", 0, 0.5, 0.1625]], "relaxed_in": "r²SCAN", "starting_structure": "a calculated one from the Alexandria database"}, "ground_state": {"method": "r²SCAN", "program": "dft", "energy_above_hull_meV_per_atom": 21, "magnetic_order": "none"}, "notes_on_the_results": {"notes": ["At Nb, a coarser mesh of k-points changes the gradient by 43%.", "By Löwdin's projections, Nb's d orbitals hold 4.09 electrons, and dxy + dx²−y² − (dxz + dyz)/2 − dz² is −0.01, with z along the axis of Vzz. These counts move charge from anions to cations, so they compare only between sites with like neighbours, and to about 0.03 electron. A positive imbalance makes Vzz more positive, but uneven p orbitals, which aren't counted, often outweigh it.", "At Mo, Rh1, Rh2, Rh3 and Rh4, a coarser mesh of k-points may change the gradient by up to a quarter, or by 0.04 × 10²¹ V/m² where it is small."]}, "run_times": {"this_property": ["r²SCAN single point with electric field gradients (12 atoms, 1,152 k-points): 19 s on 16 vCPUs (Intel Xeon).", "r²SCAN single point with electric field gradients (12 atoms, 486 k-points): 49 s on 4 vCPUs (Intel Xeon).", "r²SCAN single point (12 atoms, 486 k-points): 76 s on 4 vCPUs (Intel Xeon).", "Together these used 13 vCPU-minutes."]}}